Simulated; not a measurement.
{"formula": "C8H9F8N4NiSb", "space_group": "P4/nmm", "property": "effective masses", "method": {"name": "r²SCAN+rVV10 without spin–orbit coupling or phonons, as the bare bands' conductivity masses, averaged over each edge's carriers at 300 K", "program": "The DFT code and BoltzTraP2 26.3.1"}, "notes": ["A carrier's mass is the harmonic mean over directions.", "The distance to the next band is the least at one k-point, among the states within 0.1 eV of the edge.", "Spin–orbit coupling splits a degenerate valence top, and can make the holes' density-of-states mass lighter.", "The moments are held in their order, which a real crystal may have lost at 300 K. Another order, even of nearly the same energy, can halve or double a heavy mass.", "Values are capped at 50 mₑ. A heavier mass is only rough, and the interpolation's noise can make it far too light.", "The remaining notes are on the crystal's structure and ground state.", "Without a U, the gap in r²SCAN+rVV10 of a compound with moments on an open d shell can be several times too narrow.", "r²SCAN+rVV10 can choose the wrong magnetic order, or give one to a crystal that really has none."], "caution": "Some of these results are doubtful; see the notes after them.", "values": {"electron_mass_mₑ": 3.7, "electron_masses_by_direction_mₑ": {"in the ab plane": 2.5, "along c": "over 50"}, "electron_density_of_states_mass_mₑ": 4.7, "effective_density_of_conduction_states_at_300_K_per_cm3": 2.6e+20, "distance_to_the_next_conduction_band_of_its_spin_eV": 0.0, "hole_mass_mₑ": 22, "hole_masses_by_direction_mₑ": {"in the ab plane": 15, "along c": "over 50"}, "hole_density_of_states_mass_mₑ": 16, "effective_density_of_valence_states_at_300_K_per_cm3": 1.5e+21, "distance_to_the_next_valence_band_of_its_spin_eV": 0.0}, "structure": {"origin_choice": 2, "cell": {"a": 9.774, "c": 6.394}, "sites": [["Ni", "2a", 0.75, 0.25, 0], ["Sb", "2c", 0.25, 0.25, 0.4042], ["C", "16k", 0.0254, 0.5747, 0.1702], ["N", "8g", 0.1003, 0.8997, 0], ["H", "2b", 0.75, 0.25, 0.5], ["H", "16k", 0.0463, 0.6338, 0.3092], ["F", "2c", 0.25, 0.25, 0.1102], ["F", "2c", 0.25, 0.25, 0.699], ["F", "4f", 0.75, 0.25, 0.3227], ["F", "8i", 0.25, 0.0554, 0.4073]], "relaxed_in": "r²SCAN+rVV10", "starting_structure": "a measured one from the Crystallography Open Database"}, "ground_state": {"method": "r²SCAN+rVV10", "program": "dft", "energy_above_hull_meV_per_atom": 199, "magnetic_order": "antiferromagnetic"}, "notes_on_the_results": {"notes": ["Electrons: 2.51 mₑ in the ab plane and 83 along c, with a harmonic mean of 3.71. Their density-of-states mass, with all bands and valleys, is 4.72 mₑ. At the edge's own wavevector, the next band of its spin lies 0.03 eV higher. Among the states within 0.1 eV of the edge, that vertical distance falls to zero.", "Holes: 15.0 mₑ in the ab plane and 250 along c, with a harmonic mean of 21.9. Their density-of-states mass, with all bands and valleys, is 15.5 mₑ. Two bands of one spin meet at the edge, to within 5 meV.", "The gap of these bands, 2.16 eV, is well under HSE06's, 3.66, but HSE06 can overstate the gaps of such compounds, so either may be the nearer.", "The magnetic cell is twice as large as the crystal's primitive cell. That folds the bands, so the next band can be the same one, brought from another wavevector."], "on_the_method": {"known_error": "We have no test on magnets or on bands as narrow as its electrons' and holes', whose masses depend strongly on the functional, and whose real carriers often hop as small polarons."}}, "run_times": {"this_property": ["r²SCAN+rVV10 single point with band energies, 8 runs (124 atoms, 36 k-points, spin-polarised): from 53 s (bands at 2 k-points) to 9.1 min (bands at 160 k-points) on 16 vCPUs, summing to 35 min.", "BoltzTraP2, band interpolation and Boltzmann transport (124 atoms, 24 bands, 87 irreducible k-points): 6 s on 4 vCPUs (AMD EPYC).", "Together these used 9.3 vCPU-hours."]}}